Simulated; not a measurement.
{"formula": "Re2C", "space_group": "P6_3/mmc", "property": "electric field gradients and quadrupole couplings", "method": {"name": "r²SCAN", "program": "dft", "known_error": "In our tests on 74 crystals, 83 quadrupole couplings of various elements lay typically 10% from the measured ones, and within 25% four times in five, though small ones can be far off."}, "notes": ["The gradients are for atoms at rest. Vzz is the tensor's principal value of largest size. A coupling is the size of eQVzz/h, for the isotope's tabulated quadrupole moment Q (Stone, IAEA, INDC(NDS)-0833, 2021). The gradients are calculated with harder PAW data than usual, which can change the gradients at elements other than Re by about a tenth.", "Spin–orbit coupling is left out, which can move the gradients at and beside Re. In our tests it moved some heavy elements' by next to nothing, and Bi's in Bi₂Se₃ by over half."], "caution": "Some of these results are doubtful; see the notes after them.", "structure": {"cell": {"a": 2.846, "c": 9.848}, "sites": [["Re", "4f", "1/3", "2/3", 0.6083], ["C", "2c", "1/3", "2/3", 0.25]], "relaxed_in": "r²SCAN", "starting_structure": "a calculated one from the Materials Project"}, "values": {"sites": {"Re": {"Vzz_1e21_V_per_m2": -14.8, "asymmetry": 0.0, "Vzz_axis": "along c", "isotope": "187Re", "quadrupole_coupling_size_MHz": 693, "highest_NQR_line_MHz": 208}, "C": {"Vzz_1e21_V_per_m2": 0.14, "asymmetry": 0.0}}}, "ground_state": {"method": "r²SCAN", "program": "dft", "energy_above_hull_meV_per_atom": 0, "magnetic_order": "none"}, "notes_on_the_results": {"notes": ["By Löwdin's projections, Re's d orbitals hold 5.82 electrons, and dxy + dx²−y² − (dxz + dyz)/2 − dz² is +0.04, with z along the axis of Vzz. These counts move charge from anions to cations, so they compare only between sites with like neighbours, and to about 0.03 electron. A positive imbalance makes Vzz more positive, but uneven p orbitals, which aren't counted, often outweigh it.", "At C, a coarser mesh of k-points may change the gradient by up to a quarter, or by 0.04 × 10²¹ V/m² where it is small."]}, "run_times": {"this_property": ["r²SCAN single point with electric field gradients (6 atoms, 7,569 k-points, 800 eV cutoff): 25 s on 16 vCPUs (AMD EPYC).", "r²SCAN single point with electric field gradients (6 atoms, 3,388 k-points, 800 eV cutoff): 30 s on 4 vCPUs (AMD EPYC).", "r²SCAN single point (6 atoms, 1,445 k-points): 8 s on 4 vCPUs (AMD EPYC).", "Together these used 9.2 vCPU-minutes."]}}